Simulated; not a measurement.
{"formula": "TiGaGe", "space_group": "Cmcm", "property": "orbital make-up of the electronic states", "method": {"name": "r²SCAN, with Löwdin's projections of the states", "program": "our DFT code", "known_error": "In our tests on 61 crystals, our DFT code and VASP agreed within 0.05 eV on a centre and 1 point on a share nine times in ten, but another choice of orbitals often changes a share by 10 to 60% of itself, and typically moves a centre by 0.1 eV, or by 0.3 for an early metal's d and 0.7 for a metal's p."}, "notes": ["Our DFT code projects the states on free atoms' orbitals, made orthogonal by Löwdin's method, and our own script averages over energy, so counts and shares are approximate.", "A shell's centre is the mean energy of the middle 80% of its filled states, over all its element's atoms, and its marks are the means around their 10% and 90% points. Its count includes its share of the bonds, so a formally empty shell has one too.", "Energies are from the Fermi level, and states are counted down to −17 eV. A shell may have gaps between its marks, so its centre is a mean and needn't be a level. Weight in a distant band can pull a mark far out, and the centre too.", "Densities of states are of both spins, and are converged to about 5%, except beside narrow peaks and in dips. Those at the Fermi level are averaged over about 0.1 eV, so beside a steep edge they take in its tail.", "The rest of the states lies in shells that aren't named, such as most elements' outer s, or in no orbital, as between the atoms. Most metals' empty p shells aren't projected on, so their neighbours' counts and shares take in part of that weight."], "structure": {"cell": {"a": 3.688, "b": 14.013, "c": 3.674}, "sites": [["Ti", "4c", 0, 0.0946, 0.25], ["Ga", "4c", 0, 0.7527, 0.25], ["Ge", "4c", 0, 0.4315, 0.25]], "relaxed_in": "r²SCAN", "starting_structure": "a calculated one from the Alexandria database"}, "values": {"filled_shells": {"Ti 3d": {"electrons_per_atom": 3.0, "centre_eV": -1.8, "lower_mark_eV": -5.5, "upper_mark_eV": -0.3}, "Ga 4s": {"electrons_per_atom": 1.1, "centre_eV": -6.39, "lower_mark_eV": -10.3, "upper_mark_eV": -2.3}, "Ga 4p": {"electrons_per_atom": 2.2, "centre_eV": -3.81, "lower_mark_eV": -9.4, "upper_mark_eV": -0.7}, "Ge 4s": {"electrons_per_atom": 1.4, "centre_eV": -8.78, "lower_mark_eV": -11.6, "upper_mark_eV": -3.7}, "Ge 4p": {"electrons_per_atom": 2.8, "centre_eV": -3.62, "lower_mark_eV": -8.2, "upper_mark_eV": -1.4}}, "states_at_the_fermi_level_per_eV_per_atom": 0.5, "mean_states_per_eV_per_atom_in_ranges_from_the_fermi_level": {"−1.5 to 0 eV": 0.56, "−0.3 to 0 eV": 0.52, "0 to 0.3 eV": 0.46, "0 to 1.5 eV": 0.45}, "shares_at_the_fermi_level_percent": {"Ti 3d": 72, "Ga 4p": 17, "Ge 4p": 5, "Ge 4s": 2, "Ga 4s": 2, "the rest": 3}, "states_at_the_fermi_level_per_eV_per_atom_of_its_element": {"Ti 3d": 1.09, "Ga 4s": 0.026, "Ga 4p": 0.25, "Ge 4s": 0.03, "Ge 4p": 0.074}}, "ground_state": {"method": "r²SCAN", "program": "our DFT code", "energy_above_hull_meV_per_atom": 17, "magnetic_order": "none"}, "notes_on_the_results": {"notes": ["Within 1.5 eV of the Fermi level the density of states, per eV and atom and averaged over about 0.1 eV, is highest (0.98) at the upper end of that range. Within 1.5 eV of the Fermi level it is lowest (0.29) at +0.70 eV."]}, "run_times": {"this_property": ["Our DFT code, r²SCAN single point with density of states (6 atoms, 10×10×10 k-mesh, 18×18×18 k-mesh for the density of states): 25 s on 16 vCPUs (AMD EPYC)."]}}